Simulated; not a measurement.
{"formula": "KNd(SO4)2·H2O", "space_group": "P2_1/c", "property": "point defect", "of": {"defect": "K vacancy"}, "method": {"name": "DD-RSH-CAM supercell at one k-point, with the atoms held where r²SCAN left them after a search in PBEsol, and corrected for its size", "program": "VASP 6.6.1, with our DFT code for the band gap and the permittivities, and pydefect 0.10.1 for the correction"}, "notes": ["Charges from +1 to −1 were calculated, in a supercell of 120 atoms whose images lie 10.5 Å apart. There, at one mean-value k-point, away from Γ, VASP relaxed five defect structures with PBEsol, and then, with r²SCAN, the best at each charge that the defect held. A relaxation stops, often at its first step in the second functional, once it is predicted to gain under 4 meV more in the first or 8 meV in the second, and that gain is counted. One that runs out of steps may have up to 50 meV left. The size correction (after Kumagai and Oba) uses a static permittivity of 6.6 to 8.0 by axis.", "In our tests on nine oxides of Zn, Cd or main-group metals, DD-RSH-CAM's gap was always wider than the measured one, by 0.7 eV on average. So this gap may be too wide, and levels may lie nearer one edge or both than is given.", "The remaining notes are on the crystal's structure and ground state.", "Nd is calculated as trivalent, with its 4f electrons held in the core, so their moment and levels are left out. Its PAW file is pslibrary's, regenerated with an added f projector that was set by agreement with VASP.", "The gap in r²SCAN is usually too narrow, but the 4f levels that are left out, above all Pr's and Tb's, can really lie inside a wide gap, and make the real one narrower still."], "caution": "Some of these results are doubtful; see the notes after them.", "structure": {"cell": {"a": 10.061, "b": 8.497, "c": 10.285, "beta": 118.18}, "sites": [["K", "4e", 0.2149, 0.1845, 0.1907], ["Nd", "4e", 0.2653, 0.6602, 0.0363], ["H", "4e", 0.2734, 0.5147, 0.4254], ["H", "4e", 0.4015, 0.4937, 0.5868], ["S", "4e", 0.0467, 0.6313, 0.1771], ["S", "4e", 0.4822, 0.687, 0.8923], ["O", "4e", 0.0483, 0.746, 0.0688], ["O", "4e", 0.0668, 0.7112, 0.3122], ["O", "4e", 0.0994, 0.049, 0.3868], ["O", "4e", 0.1743, 0.5211, 0.2113], ["O", "4e", 0.3027, 0.5412, 0.5278], ["O", "4e", 0.3329, 0.6082, 0.8333], ["O", "4e", 0.4036, 0.0831, 0.6128], ["O", "4e", 0.4671, 0.6742, 0.2983], ["O", "4e", 0.4755, 0.2634, 0.9555]], "relaxed_in": "r²SCAN", "starting_structure": "a calculated one from the Materials Project"}, "values": {"host_band_gap_eV": 10.41, "stable_charges": [0, -1], "further_charges_may_be_stable": true, "transition_levels": [{"charges": "0/-1", "above_valence_band_eV": 2.42, "below_conduction_band_eV": 7.99}]}, "ground_state": {"method": "r²SCAN", "program": "our DFT code", "energy_above_hull_meV_per_atom": 2, "magnetic_order_without_4f_moments": "none"}, "notes_on_the_results": {"notes": ["VASP then ran DD-RSH-CAM on three of the defect's structures and on the perfect cell, with the atoms held. Those are the states that were stable in r²SCAN or might become so, and the hybrid hasn't tested any other charge. The valence-band top is the perfect cell's highest level, moved by r²SCAN's step from its k-point to the true top, and the gap of 10.4 eV is DD-RSH-CAM's by our DFT code. The 4f electrons of Nd are held in the core, so any band edge, level or trapping that they would bring is left out. DD-RSH-CAM's share of exact exchange falls from 100% at short range to 40% at long range, which is the inverse of the crystal's electronic permittivity, and is half way between at 0.3 Å.", "As the Fermi level rises through the gap, the defect's charge goes from 0 to −1. (0/−1) lies 2.42 eV above the valence-band top and 7.99 eV below the conduction-band bottom. No positive state was found to be stable in the gap (but no starting structure put a second hole into the first one's distortion).", "Counting from the valence-band top, the study from r²SCAN's energies, in HSE06's gap of 7.5 eV, has (0/−1) at 1.73 eV. That puts (0/−1) 5.80 eV below HSE06's conduction-band bottom. That study's energy at a charge of 0 isn't plain r²SCAN's, whose self-interaction tends to spread a carrier. The trapped hole's energy is taken from its orbital, as calculated in the same structure without that carrier.", "At a charge of −1, its 9 nearest O (at first 2.78 to 3.15 Å away) move about 0.05 Å outwards, and its nearest H (at first 2.98 Å away) moves about 0.25 Å inwards. At a charge of 0, with one unpaired electron and 70% of the atoms' spin on one O, its 9 nearest O (at first 2.78 to 3.15 Å away) move by up to 0.1 Å outwards and 0.3 Å inwards, and its nearest H (at first 2.98 Å away) moves about 0.3 Å inwards.", "At a charge of 0, DD-RSH-CAM leaves a force of 2.8 eV/Å, net of any in the perfect cell, on an atom, so that state might gain up to some tenths of an eV by relaxing. With self-interaction taken out, the study in r²SCAN traps a hole 1.73 eV from the valence-band top, at a charge of 0. Methods can differ by half an eV or more on such a carrier, even on one structure."], "on_the_method": {"known_error": "This sort of defect wasn't checked systematically, but donors' levels deeper than 0.1 eV were 0.4 eV from measured ones on average, and anion vacancies' 0.2 eV."}}, "run_times": {"this_property": ["Our DFT code, r²SCAN DFPT permittivity and Born charges with their ground state (60 atoms, 16 k-points): 10 min on 16 vCPUs (Intel Xeon).", "Our DFT code, RPA@r²SCAN dielectric matrix at one q-point with its ground state (60 atoms, 1 k-point, 3,233 empty bands, 100 eV screening cutoff): 3.0 min on 16 vCPUs (Intel Xeon).", "Our DFT code, DD-RSH-CAM single point (60 atoms, 8 k-points): 2.9 min on 32 vCPUs (Intel Xeon).", "Our DFT code, r²SCAN single point (60 atoms, 16 k-points): 17 s on 16 vCPUs (Intel Xeon).", "Our DFT code, HSE06 single point (60 atoms, 8 k-points): 2.2 min on 32 vCPUs (AMD EPYC).", "Our DFT code, r²SCAN single point with band energies (60 atoms, 36 k-points, bands at 4 k-points): 14 s on 16 vCPUs (AMD EPYC).", "Our DFT code, r²SCAN DFPT Γ-point phonons, permittivity and Born charges with their ground state (60 atoms, 16 k-points): 63 min on 16 vCPUs (AMD EPYC).", "pydefect, finite-size charge corrections, 14 runs: 2 to 9 s each on 4 vCPUs, summing to 52 s.", "Its runs, timed or not, include those on the perfect crystal, and the semilocal search for the defect's structures."]}}